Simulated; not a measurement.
{"formula": "Sc3Cu4Sn4", "space_group": "Immm", "property": "electric field gradients and quadrupole couplings", "method": {"name": "r²SCAN", "program": "dft", "known_error": "In our tests on 74 crystals, 83 quadrupole couplings of various elements lay typically 10% from the measured ones, and within 25% four times in five, though small ones can be far off."}, "notes": ["The gradients are for atoms at rest. Vzz is the tensor's principal value of largest size. A coupling is the size of eQVzz/h, for the isotope's tabulated quadrupole moment Q (Stone, IAEA, INDC(NDS)-0833, 2021). A site's number counts its element's sites in the structure's order.", "Spin–orbit coupling is left out, which can move the gradients at and beside Sn. In our tests it moved some heavy elements' by next to nothing, and Bi's in Bi₂Se₃ by over half.", "The remaining notes are on the crystal's structure and ground state.", "r²SCAN puts grey tin, the reference for Sn, about 0.1 eV per atom too far below white tin, the metal (against the real difference in Mehl et al., arXiv:2010.07168). So a metal's formation energy can be about 0.1 eV too high for each Sn atom, as our fit to measured intermetallics also finds, with a wide scatter. That changes its energy above the hull only where elemental Sn is a competing phase."], "caution": "Some of these results are doubtful; see the notes after them.", "structure": {"cell": {"a": 4.287, "b": 6.855, "c": 14.107}, "sites": [["Sc", "2a", 0, 0, 0], ["Sc", "4j", 0.5, 0, 0.3711], ["Cu", "8l", 0, 0.3079, 0.3257], ["Sn", "4h", 0, 0.205, 0.5], ["Sn", "4i", 0, 0, 0.2158]], "relaxed_in": "r²SCAN", "starting_structure": "a calculated one from the Open Quantum Materials Database"}, "values": {"sites": {"Sc1": {"Vzz_1e21_V_per_m2": -0.91, "asymmetry": 0.81, "isotope": "45Sc", "quadrupole_coupling_size_MHz": 4.84, "highest_NQR_line_MHz": 0.964}, "Sc2": {"Vzz_1e21_V_per_m2": 1.39, "asymmetry": 0.66, "isotope": "45Sc", "quadrupole_coupling_size_MHz": 7.38, "highest_NQR_line_MHz": 1.51}, "Cu": {"Vzz_1e21_V_per_m2": -1.6, "asymmetry": 0.61, "Vzz_axis": "at 58° to its shortest bond (to Sn)", "isotope": "63Cu", "quadrupole_coupling_size_MHz": 8.51, "highest_NQR_line_MHz": 4.51}, "Sn1": {"Vzz_1e21_V_per_m2": 10.6, "asymmetry": 0.01}, "Sn2": {"Vzz_1e21_V_per_m2": 9.54, "asymmetry": 0.15}}}, "ground_state": {"method": "r²SCAN", "program": "dft", "energy_above_hull_meV_per_atom": 68, "magnetic_order": "none"}, "notes_on_the_results": {"notes": ["By Löwdin's projections, Cu's d orbitals hold 9.75 electrons, and dxy + dx²−y² − (dxz + dyz)/2 − dz² is +0.01, with z along the axis of Vzz. These counts move charge from anions to cations, so they compare only between sites with like neighbours, and to about 0.03 electron. A positive imbalance makes Vzz more positive, but uneven p orbitals, which aren't counted, often outweigh it.", "At Sc1, Sc2, Sn1 and Sn2, a coarser mesh of k-points may change the gradient by up to a quarter, or by 0.04 × 10²¹ V/m² where it is small.", "Where the asymmetry is near 1, Vzz's sign and axis say little."]}, "run_times": {"this_property": ["r²SCAN single point with electric field gradients (11 atoms, 1,024 k-points): 19 s on 16 vCPUs (AMD EPYC).", "r²SCAN single point with electric field gradients (11 atoms, 432 k-points): 41 s on 4 vCPUs (AMD EPYC).", "r²SCAN single point (11 atoms, 432 k-points): 61 s on 4 vCPUs (AMD EPYC).", "Together these used 12 vCPU-minutes."]}}